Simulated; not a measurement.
{"molecule": "HfI2", "what": "The cross section and rate for the ionisation of hafnium diiodide by electrons, with its polarisability, in the gas", "formula": "HfI2", "about": "Each species is calculated as one molecule in vacuum, in its lowest form found. Molecules are chosen to fill series, and some have never been made.", "series": ["The ions of MI2, in the gas", "The ions of HfIX, in the gas", "The ions of HfX2, in the gas", "The ions of HfCl₂₋ₙIₙ, in the gas", "The ions of HfIₙ, in the gas", "The ions of HfI₂₋ₙ(NMe2)ₙ, in the gas"], "method": {"structure": "The lowest form found of the neutral, a singlet, from starts that the learned potential OrbMol-v2 proposed. It was relaxed in ωB97X-D3(BJ), in PySCF.", "cross_section": "The binary-encounter-Bethe (BEB) model of Kim and Rudd (Phys. Rev. A 50, 3954), a formula with no fitted constant, on the binding and kinetic energies of Hartree–Fock orbitals from PySCF 2.15.1. Those are in def2-TZVP. The level with the largest share (94%) of the orbital that ωB97X-D3(BJ)'s ion lacks is moved to ωB97M-V's vertical ionisation energy, as is any that lies above that, and the others keep Hartree–Fock's energies, which are often too deep. The rates depend strongly on those levels, so they're rougher than the peak. It's the total over all the ions that a collision gives, but leaves out excitation followed by autoionisation. Orbitals of like energies are listed together. Atoms beyond Ne have that basis uncontracted, and SBKJC core potentials, after Huo and Kim (Chem. Phys. Lett. 319, 576). Ionisation from those cores is left out.", "on_G₀W₀'s_levels": "The same sum, on ωB97X-D3(BJ)'s orbitals in that basis, with their binding energies from PySCF's G₀W₀ (density-fitted, by analytic continuation), and with no level moved. Each estimates a band of the photoelectron spectrum, without spin–orbit coupling, though beyond about 20 eV a real band often breaks up into satellites. Levels that DFT puts deeper than 40 eV only keep DFT's energies, and are marked so. A level's make-up is Löwdin's, in the free atoms' orbitals. Each spin has levels of its own, which only roughly stand for the ion's multiplets.", "dipole_and_polarisability": "ωB97M-V without its VV10 term, in PySCF, with all electrons in x2c-TZVPPall and diffuse functions. The polarisability is the electronic part alone, from the dipole in small static fields."}, "checks_against_measurements": ["On 1 measured peak cross section of a transition metal's compound, BEB on Hartree–Fock's levels is off by 0.30 Å² (2.0%), but that is too few to judge. BEB on G₀W₀'s levels is off by 9.7%.", "The rates, and the cross sections away from the peak, aren't checked.", "On 23 measured first photoelectron bands of transition metals' compounds (mostly closed shells), G₀W₀ is off by a mean of 0.25 eV (2.6%) and at most 0.7 eV, which passes the limit of 5% that was set beforehand. Their deeper levels aren't checked.", "On 16 measured polarisabilities (of hydrides, halides, three metallocenes and OsO4), ωB97M-V is off by a mean of 0.31 Å³ (3.6%), which passes the limit of 6% that was set beforehand, as do its trends. It had no case like this one, so this counts as unchecked."], "doubts": ["Some of these results are doubtful; see the notes after them."], "vertical_ionisation_energy_eV": {"ωB97M-V": 7.87, "PBE0-D3(BJ)": 7.62, "r²SCAN-D4": 7.75, "B2GP-PLYP-D3(BJ)": 7.53, "CCSD(T)": 7.64}, "Hartree–Fock_orbitals_[binding_eV,kinetic_eV,electrons]": [[8.5, 24.0, 2, "moved to the ionisation energy"], [10.5, 12.5, 4], [10.7, 12.8, 4], [10.8, 16.2, 2], [12.7, 15.4, 2], [24.2, 10.9, 4], [45.6, 43.8, 4], [46.3, 42.9, 2], [82.5, 33.1, 2]], "BEB_cross_section_Å²": {"8 eV": 0.0358, "10 eV": 0.607, "12 eV": 2.31, "15 eV": 5.63, "20 eV": 9.66, "30 eV": 13.7, "50 eV": 15.6, "70 eV": 15.2, "100 eV": 13.8, "200 eV": 10.1, "500 eV": 5.54, "1000 eV": 3.27}, "its_peak": {"eV": 53, "Å²": 15.6}, "BEB_rate_coefficient_for_Maxwellian_electrons_m³_per_s": {"kT = 2 eV": {"value": 1.2e-15, "with_the_methods'_highest_and_lowest_ionisation_energies": [1.2e-15, 1.3e-15]}, "kT = 3 eV": {"value": 7.4e-15, "with_the_methods'_highest_and_lowest_ionisation_energies": [7.4e-15, 7.9e-15]}, "kT = 5 eV": {"value": 3.7e-14, "with_the_methods'_highest_and_lowest_ionisation_energies": [3.7e-14, 3.9e-14]}, "kT = 10 eV": {"value": 1.5e-13, "with_the_methods'_highest_and_lowest_ionisation_energies": [1.5e-13, 1.5e-13]}}, "on_G₀W₀'s_levels": {"G₀W₀_levels_[binding_eV,kinetic_eV,electrons,make-up]": [[7.6, 22.1, 2, "54% Hf 5d, 44% Hf 6s"], [10.2, 12.8, 4, "98% I 5p"], [10.5, 13.4, 4, "82% I 5p"], [10.5, 16.3, 2, "97% I 5p"], [12.2, 15.8, 2, "72% I 5p"], [20.9, 11.1, 4, "90% I 5s"], [42.4, 43.6, 6, "99% Hf 5p", "DFT's"], [74.8, 33.7, 2, "99% Hf 5s", "DFT's"]], "BEB_cross_section_Å²": {"8 eV": 0.121, "10 eV": 0.769, "12 eV": 2.85, "15 eV": 6.39, "20 eV": 10.5, "30 eV": 14.9, "50 eV": 16.8, "70 eV": 16.3, "100 eV": 14.8, "200 eV": 10.7, "500 eV": 5.85, "1000 eV": 3.45}, "its_peak": {"eV": 52, "Å²": 16.8}, "BEB_rate_coefficient_for_Maxwellian_electrons_m³_per_s": {"kT = 2 eV": 1.4e-15, "kT = 3 eV": 8.6e-15, "kT = 5 eV": 4.2e-14, "kT = 10 eV": 1.7e-13}, "agreement": "Its first level, at 7.61 eV, is 2% below ωB97M-V's vertical ionisation energy without its spin–orbit shift. Its peak is 7% above that on Hartree–Fock's levels, and its rate at kT = 3 eV is 17% above theirs."}, "in_ωB97M-V": {"dipole_moment_D": 0.0, "mean_polarisability_Å³": 18.4}, "atoms_in_ωB97X-D3(BJ)_Å": "Hf 0.000 0.000 0.000; I 2.497 -0.137 0.845; I -2.496 0.137 -0.847", "notes_on_the_results": {"doubts": ["In ωB97M-V, HfI2 is a mixture of spins (⟨S²⟩ is 0.25, against 0.00 for a pure singlet), and no energy is corrected for that."]}, "run_times": ["ωB97X-D3(BJ) relaxations of a neutral species, with its vibrations, and its single points in four functionals and with spin–orbit coupling, and its ions at that structure, its Hartree–Fock orbitals and its dipole in small fields, in PySCF (3 atoms): 637 s on 8 vCPUs (AMD EPYC).", "ωB97X-D3(BJ) single points of a neutral and its cation, with the neutral's Hartree–Fock orbitals and G0W0 levels, in PySCF (3 atoms): 96 s on 4 vCPUs (AMD EPYC)."]}